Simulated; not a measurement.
{"property": "core-level binding energies and their shifts (XPS)", "surface": "bare W(110)", "species": "imidazole (imidazole), adsorbed whole. 3 of its C are each bonded to 1 W of the surface; 1 of its N is bonded to 2 W of the surface; 1 of its N is bonded to 1 W of the surface.", "structure_from": "r²SCAN+rVV10 in our DFT code relaxed it, after a search with a learned potential. It's the lowest structure found in which the adsorbate stays whole, and its reactions, which may lead lower, weren't searched for. In that functional it lies at -2.84 eV from the clean slab and the free adsorbate.", "series": ["Core levels after adsorption of aromatic rings on bare W(110), changing the ring", "Core levels after adsorption of imidazole on the close-packed faces of bare metals, changing the metal", "Core levels after adsorption of imidazole on the metals, nitrides and oxides that meet in selective deposition, changing the surface"], "slab": "The slab was cut from the bulk crystal, with 4 atomic layers. The lowest 2 are held at the bulk's places. Here its cell has 64 W, 3 C, 2 N and 4 H in all, on 1.13 nm², which makes 0.88 of the added species per nm².", "definition": "A binding energy is the energy that takes one electron out of that atom's core shell, with the other electrons relaxed and the nuclei held, as in the main line of an X-ray photoelectron spectrum (XPS). It counts from the Fermi level. For a shift from a gas, the clean face's work function is added. A shift is this line less the other, so that a positive one is a higher binding energy. Its initial-state part is the change in the depth of the shell's Kohn–Sham level without a hole, and its final-state part is the rest, which is negative where the hole is better screened. Satellites, multiplets and vibrations are left out.", "method": "Plane-wave PAW DFT in VASP 6.6.1, in r²SCAN, RPBE and PBEsol, all on that one structure, with a cutoff of 450 eV, real-space projectors, Gaussian smearing of 0.15 eV, a Γ-centred 3×3 mesh, and the Coulomb kernel cut off across the vacuum. The PAW files are W_sv_GW, C, N_GW and H. Each energy is the difference of two self-consistent total energies, with and without the hole (ΔSCF). The hole is spherical and has no spin, and the rest of the core is frozen. The runs have no spin. The electron goes to the Fermi level. Our own classical correction, for a charge and its mirror image with the calculated dipole, takes out the repulsion of the hole's periodic images. Charges are Bader's, from critic2, and count the hole's own. They're only a rough guide to a shift, since a hole makes its atom's basin swell, and the border between two atoms of one element moves easily. So a species' gain of Bader electrons overstates what the hole draws from the slab, most of all where its atom is bonded to the surface. A bond here is a distance within about 0.4 Å of the sum of two covalent radii.", "scale": "The calculation gives only differences, so each functional is made to match one measured line of each element, which no shift depends on: N 1s at 405.52 eV in NH3 gas (as given by Jana and Herbert, 2023); C 1s at 290.84 eV in CH4 gas (as given by Wang and Chong, 2025); W 4f7/2 at 31.4 eV from the Fermi level in tungsten (as given by the X-Ray Data Booklet).", "known_errors": "Our lab check was on faces of metals, clean and with atoms or small molecules. r²SCAN missed 19 measured shifts of the substrate's own top atoms by 0.07 eV on average, or 20% of their mean size (RPBE by 0.06 eV and PBEsol by 0.06 eV), and by 0.1 at most, and had the right sign in 15 of the 15 of 0.2 eV or more. It missed 34 binding energies by 0.20 eV on average, or 0.05% (RPBE by 0.26 eV and PBEsol by 0.27 eV), and by 0.7 at most. In a change of those from one species or surface to another it missed by 0.29 eV, or 23% of the changes' mean size. That met our own marks. It had no case like this one, with such a species on this sort of substrate, so these values' errors may be larger. On the molecules by which we chose the PAW files, r²SCAN's shifts differed on average from those of all-electron PySCF, whose whole core relaxes, by 0.04 eV for N (1%; 8 molecules; 0.02 eV in the final-state part alone), 0.05 eV for C (1%; 10 molecules; 0.03 eV in the final-state part alone) and 0.07 eV for W (1%; 4 molecules; 0.03 eV in the final-state part alone). In tests on Al, Cu or Ru, a line moved by 0.02 eV on average and 0.07 at most with the holes twice as far apart, at the same coverage (6 holes, in PBEsol); by 0.01 eV on average and 0.02 at most with a finer k-mesh (6 holes, in PBEsol); by 0.04 eV on average and 0.14 at most with a cutoff of 600 eV and exact projectors (6 holes, in r²SCAN). At the top of a tall species the holes' distance moved one by 0.11 eV. No thicker slab of a metal was tested. No shift of a surface species from a free molecule was checked against measurements, and such a one also has the error of the face's vacuum level. The lines are for this coverage, and include the field of the species in the other cells. In three PBEsol tests outside metals, a quarter of the coverage moved a line by 0.14 to 0.37 eV, or 14 to 27% of the species' change to the vacuum level. A line also depends on its structure: bonds 0.02 Å shorter moved one molecule's Hf 4f by 0.22 eV.", "substrate": {"about": "Its own lines are of a hole in a supercell of 64 atoms of the bulk crystal, at the slab's calculated lattice. The scales' crystals have lattices of their own, so even a pure metal's line can differ a little from the one that sets its scale.", "binding_energy_eV": {"W 4f7/2": {"r²SCAN": 31.39, "RPBE": 31.39, "PBEsol": 31.39}}, "clean_face's_work_function_eV": {"r²SCAN": 4.92, "RPBE": 4.68, "PBEsol": 4.92}, "work_function_with_the_species_in_r²SCAN_eV": 3.97}, "lines": [{"line": "N 1s", "atom": "N1", "which_is": "N in imidazole, bonded to 2 C, and to 2 W of the surface", "atoms_like_it_with_itself": 1, "bond_lengths_ang": {"C": [1.43, 1.46], "surface W": [2.14, 2.27]}, "height_over_the_clean_face's_outermost_heavy_atom_ang": 1.7, "binding_energy_eV": {"r²SCAN": 398.57, "RPBE": 398.64, "PBEsol": 398.83}, "shifts": [{"from": "free imidazole's N bonded to 2 C", "eV": {"r²SCAN": -0.85, "RPBE": -0.93, "PBEsol": -0.7}, "initial-state_part_in_r²SCAN_eV": 2.82, "final-state_part_in_r²SCAN_eV": -3.67}], "in_r²SCAN": {"bader_charge_without_and_with_the_hole_e": [-1.25, -1.2], "species'_gain_of_bader_electrons_with_the_hole": 0.78, "correction_for_the_hole's_images_already_included_eV": 0.0}}, {"line": "C 1s", "atom": "C2", "which_is": "C in imidazole, bonded to H and 2 N, and to W of the surface", "atoms_like_it_with_itself": 1, "bond_lengths_ang": {"H": [1.1], "N": [1.46, 1.51], "surface W": [2.21]}, "height_over_the_clean_face's_outermost_heavy_atom_ang": 2.0, "binding_energy_eV": {"r²SCAN": 285.2, "RPBE": 285.25, "PBEsol": 285.38}, "shifts": [{"from": "free imidazole's C bonded to H and 2 N", "eV": {"r²SCAN": -1.8, "RPBE": -1.85, "PBEsol": -1.66}, "initial-state_part_in_r²SCAN_eV": 1.25, "final-state_part_in_r²SCAN_eV": -3.05}], "in_r²SCAN": {"bader_charge_without_and_with_the_hole_e": [0.31, -0.48], "species'_gain_of_bader_electrons_with_the_hole": 0.77, "correction_for_the_hole's_images_already_included_eV": 0.0}}, {"line": "N 1s", "atom": "N3", "which_is": "N in imidazole, bonded to H and 2 C, and to W of the surface", "atoms_like_it_with_itself": 1, "bond_lengths_ang": {"H": [1.02], "C": [1.49, 1.51], "surface W": [2.2]}, "height_over_the_clean_face's_outermost_heavy_atom_ang": 2.1, "binding_energy_eV": {"r²SCAN": 399.77, "RPBE": 399.83, "PBEsol": 399.96}, "shifts": [{"from": "free imidazole's N bonded to H and 2 C", "eV": {"r²SCAN": -2.05, "RPBE": -2.12, "PBEsol": -1.92}, "initial-state_part_in_r²SCAN_eV": 1.06, "final-state_part_in_r²SCAN_eV": -3.11}], "in_r²SCAN": {"bader_charge_without_and_with_the_hole_e": [-1.17, -1.17], "species'_gain_of_bader_electrons_with_the_hole": 0.71, "correction_for_the_hole's_images_already_included_eV": -0.01}}, {"line": "C 1s", "atom": "C4", "which_is": "C in imidazole, bonded to H, N and C, and to W of the surface", "atoms_like_it_with_itself": 2, "bond_lengths_ang": {"H": [1.08], "N": [1.43], "C": [1.46], "surface W": [2.15]}, "height_over_the_clean_face's_outermost_heavy_atom_ang": 2.1, "binding_energy_eV": {"r²SCAN": 284.66, "RPBE": 284.69, "PBEsol": 284.81}, "shifts": [{"from": "free imidazole's C bonded to H, C and N (the one at 290.84 eV in r²SCAN, 1.37 and 1.37 Å from its heavy neighbours)", "eV": {"r²SCAN": -1.26, "RPBE": -1.38, "PBEsol": -1.2}, "initial-state_part_in_r²SCAN_eV": 2.11, "final-state_part_in_r²SCAN_eV": -3.37}], "in_r²SCAN": {"bader_charge_without_and_with_the_hole_e": [0.15, -0.84], "species'_gain_of_bader_electrons_with_the_hole": 0.85, "range_of_the_like_atoms'_initial-state_shifts_from_this_one_eV": [0.0, 0.31], "correction_for_the_hole's_images_already_included_eV": 0.0}}, {"line": "W 4f7/2", "atom": "W5", "which_is": "surface W bonded to 10 W, and to 2 C and N of the species", "atoms_like_it_with_itself": 1, "bond_lengths_ang": {"W": "2.67 to 3.37", "species C": [2.15, 2.26], "species N": [2.27]}, "height_over_the_clean_face's_outermost_heavy_atom_ang": 0.0, "binding_energy_eV": {"r²SCAN": 31.11, "RPBE": 31.14, "PBEsol": 31.14}, "shifts": [{"from": "the substrate's own line", "eV": {"r²SCAN": -0.28, "RPBE": -0.25, "PBEsol": -0.25}, "initial-state_part_in_r²SCAN_eV": -0.25, "final-state_part_in_r²SCAN_eV": -0.03}], "in_r²SCAN": {"bader_charge_without_and_with_the_hole_e": [0.4, -0.18], "correction_for_the_hole's_images_already_included_eV": 0.0}}, {"line": "W 4f7/2", "atom": "W6", "which_is": "surface W bonded to 10 W, and to N of the species", "atoms_like_it_with_itself": 2, "bond_lengths_ang": {"W": "2.67 to 3.19", "species N": [2.14]}, "height_over_the_clean_face's_outermost_heavy_atom_ang": 0.1, "binding_energy_eV": {"r²SCAN": 31.31, "RPBE": 31.31, "PBEsol": 31.32}, "shifts": [{"from": "the substrate's own line", "eV": {"r²SCAN": -0.08, "RPBE": -0.08, "PBEsol": -0.07}, "initial-state_part_in_r²SCAN_eV": 0.07, "final-state_part_in_r²SCAN_eV": -0.15}], "in_r²SCAN": {"bader_charge_without_and_with_the_hole_e": [0.31, -0.26], "range_of_the_like_atoms'_initial-state_shifts_from_this_one_eV": [0.0, 0.06], "correction_for_the_hole's_images_already_included_eV": 0.0}}, {"line": "W 4f7/2", "atom": "W7", "which_is": "surface W bonded to 10 W, and to C of the species", "atoms_like_it_with_itself": 1, "bond_lengths_ang": {"W": "2.69 to 3.37", "species C": [2.21]}, "height_over_the_clean_face's_outermost_heavy_atom_ang": 0.0, "binding_energy_eV": {"r²SCAN": 31.14, "RPBE": 31.14, "PBEsol": 31.14}, "shifts": [{"from": "the substrate's own line", "eV": {"r²SCAN": -0.25, "RPBE": -0.25, "PBEsol": -0.25}, "initial-state_part_in_r²SCAN_eV": -0.12, "final-state_part_in_r²SCAN_eV": -0.13}], "in_r²SCAN": {"bader_charge_without_and_with_the_hole_e": [0.23, -0.35], "correction_for_the_hole's_images_already_included_eV": 0.0}}], "agreement_of_the_functionals": {"shifts_whose_sign_they_agree_on": 6, "shifts_whose_sign_they_disagree_on": 0, "other_shifts_within_0.1_eV_of_zero_in_one_or_more": 1, "their_mean_span": "0.12 eV, or 13% of the shifts' mean size"}, "clean_face's_top_atoms'_binding_energies_in_r²SCAN_eV": ["W bonded to 10 W, 0.0 Å deep: 31.16", "W bonded to 14 W, 2.2 Å deep: 31.40"], "structure": {"about": "In Å, with z along the outward normal. The atoms with lines are numbered, and the rest of the species and the slab's nearest atoms follow.", "cell_ang": [[10.951, 0.0, 0.0], [-3.65, 10.325, 0.0], [0.0, 0.0, 20.0]], "atoms": ["N1 0.00 0.00 0.00", "C2 1.42 0.18 0.29", "N3 1.94 -1.23 0.45", "C4 -0.45 -1.28 0.47", "W5 -0.07 -1.58 -1.63", "W6 -0.93 1.10 -1.58", "W7 1.91 1.15 -1.63", "C 0.75 -2.11 0.40", "H -1.31 -1.37 1.12", "H 0.84 -3.04 0.96", "H 2.51 -1.34 1.29", "H 1.59 0.74 1.22", "W 2.82 -1.51 -1.54", "W -0.90 -2.79 -3.86", "W -3.60 1.09 -1.66", "W -2.74 -1.50 -1.65", "W 4.60 1.11 -1.68", "W 0.94 -4.09 -1.62", "W 2.78 2.42 -3.86", "W 0.94 3.68 -1.67", "W -1.79 -0.19 -3.81", "W 0.95 -0.17 -3.81", "W -1.79 3.68 -1.65", "W 0.03 2.39 -3.81", "W 3.67 3.68 -1.68", "W -1.82 -4.10 -1.70", "W 3.67 -0.18 -3.82", "W 1.84 -2.76 -3.80", "W -2.70 2.39 -3.83"]}, "run_times": ["the ground state of a slab in VASP, in PBEsol and then RPBE and then r²SCAN (73 atoms): 2,255 s on 16 vCPUs (Intel Xeon).", "a core hole of a slab in VASP, in PBEsol and then RPBE and then r²SCAN, 7 runs (73 atoms): 3,983 to 7,397 s each on 16 vCPUs (AMD EPYC, Intel Xeon)."]}